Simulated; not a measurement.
{"reaction": "[Cu(H₂O)₆]²⁺ + C₃H₆NO₂⁻ ⇌ [Cu(C₃H₆NO₂)(H₂O)₄]⁺ + 2 H₂O", "what": "Binding of C₃H₆NO₂⁻, to give Cu(II) with 1 × β-alaninate, at a net charge of +1", "ligand": {"name": "β-alaninate", "as_a_neutral_molecule": "C₃H₇NO₂", "SMILES_without_its_movable_protons,_and_with_its_donors_numbered": "[NH2:1]CCC([O-:2])=[O:3]"}, "about": "An equilibrium in water at 25 °C and infinite dilution, of the sort that decides what wet etches, cleans and polishes dissolve and keep in solution. A complex here has one central atom, and is given in its lowest form found, with whatever number of bound waters that has. Ions and ligands are crossed to fill series, so many of these species would really precipitate, polymerise or react further, or form too slowly to be seen, and none of that is considered.", "series": ["Binding of C₃H₆NO₂⁻, to give M(II) with 1 × β-alaninate, at a net charge of +1", "Binding of L, with a charge of −1, to give Cu(II) with 1 × L, at a net charge of +1", "Binding of C₃H₆NO₂⁻, to give Cu(II) with n × β-alaninate, at a net charge of +2 − n"], "method": {"solvent": "There are two models of the water, both inside a continuum. The fuller one gives each solute 12 explicit outer waters, beyond any that are bound to its centre. The other has no outer waters. The continuum has no hydrogen bonds, and hydrates small or highly charged ions too weakly, so without outer waters a reaction that neutralises charge is often too favourable by many powers of ten.", "structures": "The learned potential OrbMol-v2, with a cheap continuum and corrections from DFT, searched the number of bound waters, the donors, the protons' places, the shape and the conformation. The lowest forms were then relaxed in B3LYP-D4 by PySCF, in C-PCM water with SMD's radii, with def2-SVP on H to F, def2-TZVP on heavier atoms (less the main groups' f functions), and diffuse functions on N, chalcogens and halogens. They were ranked by their free energy in ωB97M-V, the main method, less 8 kJ/mol for each bound water, which is our estimate of its gain from outer waters. The lowest was given outer waters, as were any close second and any likely form with one or two more bound waters, which may last only among outer ones. The lowest of those was then taken, by that method and the potential's vibrations, or by DFT's own where those were in doubt. It's used in every method. The model with no outer waters uses the form from which that cluster was begun, which needn't be its own lowest. Except under its clusters, a species is described below as it is with no outer waters.", "outer_waters": "The learned potential searched about 250 arrangements of the outer waters on that form, and B3LYP-D4 relaxed the whole of the likeliest cluster in which the solute keeps its protons and ligands. Its vibrations are from one-sided differences of DFT's forces, less the potential's estimate of their anharmonic error. A solute X has the chemical potential of X(H₂O)₁₂, less that of (H₂O)₁₂ at a twelfth of the liquid's concentration. One minimum so stands for the liquid's many arrangements. Bound waters may come off as it relaxes, which leaves more than 12 outer ones, and those further ones are subtracted at water's own chemical potential. The solute's conformation isn't searched again among the waters, so it may keep an inner hydrogen bond that they would really open. A free ligand, or an ion with only water's ligands, usually has the mean of two or three independent searches. Any CCSD(T) value with outer waters is ωB97M-V's, plus what CCSD(T) changes in the reaction without them, in which each proton is for this counted as H₃O⁺ less H₂O. There is none if a species has another form among the waters.", "free_energies": "All methods share the terms for nuclear motion: a rigid rotor with B3LYP-D4's unscaled harmonic vibrations, from differences of its forces, with Grimme's free-rotor entropy for modes under about 100 cm⁻¹. Small imaginary wavenumbers, which waters' nearly free turns often give, count as real. The terms include the spin's multiplicity and the symmetry number, which for a complex and its clusters is that of its donors on the nearest ideal polyhedron, halved if it's chiral and its ligand isn't. A linear complex has the whole molecule's, if that is larger. Other forms, conformers and orbital degeneracy aren't counted. Solutes are at 1 mol/L, and water is the pure liquid.", "energies": "Final energies are single points by PySCF, in the def2-TZVPD basis with density fitting, in SMD's continuum of water at 25 °C, with SMD18's radii for Br and I and at least 2 Å for each metal. Elements past Kr have def2's scalar-relativistic core potentials, and there is no other relativity, no spin–orbit coupling and no counterpoise correction. The second continuum is C-PCM, with 1.2 times the van der Waals radii (1.32 Å for H, and at least 2.4 Å for metals) and no surface tensions. The values in a vacuum are on the same structures. There most ions with two or more negative charges don't bind their last electrons, which only the basis holds in. Open shells are unrestricted. Several fillings of the centre's open shell were tried where its levels lie close.", "water": "With outer waters, a water molecule's chemical potential is the step from (H₂O)₁₂ to (H₂O)₁₃, by the means of about 16 searches of each. Without them, it's that of one molecule in the continuum, at 55.34 mol/L.", "properties": "Charges, spins and Wiberg's bond orders are of ωB97M-V's orbitals in SMD, in intrinsic atomic orbitals that are built on the free atoms' Hartree–Fock orbitals. The frontier levels are that calculation's too, where the lowest empty one is often a diffuse state, and the dipole is about the centre of mass.", "tests": "Of 464 species that were searched again with twice the starts, 13 came out over 14 kJ/mol lower with outer waters, which is 2.5 powers of ten in a constant, and 13 as much higher. The largest fall was 25 kJ/mol. Of 925 searches of outer waters on ions that had several, 1 ended over 25 kJ/mol above their middle one, or the lower of two. Such a stray is left out, but wouldn't be noticed in a complex with a ligand, which nearly always has only one. In 189 reactions with no outer waters, ωB97M-V/def2-QZVPPD was 2.9 kJ/mol from the main method on average (4.2% of their free energies' mean size). In 189 reactions with no outer waters, ωB97M-V by Psi4 was 0.9 kJ/mol from the main method on average (1.3% of their free energies' mean size).", "runs": "The runs below include those on rival forms, whose warnings needn't apply to the forms that are used."}, "results": [{"model": "with 12 outer waters", "equation": "[Cu(H₂O)₆]²⁺ + C₃H₆NO₂⁻ ⇌ [Cu(C₃H₆NO₂)(H₂O)₄]⁺ + 2 H₂O", "known_error": "Against 553 binding constants that were measured, or follow from measured constants, ωB97M-V's values with 12 outer waters were 2.5 powers of ten off on average (50% of their mean size), with a mean error of +1.8. The other methods' average misses were: PBE0-D3(BJ) 3.3, r²SCAN-D4 2.9, CCSD(T) 2.5 (on 131). Between like-charged cases that differ only in the ion or the ligand, the 2741 changes were off by 67% of their measured mean size, and 92% of the 1754 of a power of ten or more had the right sign. Within one oxidation state, the 2708 changes were off by 67% of their measured mean size, and 92% of the 1736 of a power of ten or more had the right sign. The check of ωB97M-V, whose marks were 2 powers of ten, 50% and 85%, was missed. For the 172 with a ligand that we class, like this one, as binding by two donors, the mean error was +2.3, with a standard deviation of 1.8. For the 137 with this case's charges, the mean error was +1.3, with a standard deviation of 2.0. For the 59 with this ion, the mean error was +2.8, with a standard deviation of 2.0. Too few have this ligand to give an error for those.", "scatter": "Independent searches of one solute's outer waters scatter by about 6 kJ/mol, which here is a standard deviation of about 1.3 in the value.", "log₁₀ K of binding": {"ωB97M-V": 10.8, "PBE0-D3(BJ)": 11.5, "r²SCAN-D4": 11.5}, "agreement": "The 3 methods agree in sign, and span 0.7, or 6% of ωB97M-V's value. They share the structures and the model of the water, whose errors aren't in that spread."}, {"model": "with no outer waters", "equation": "[Cu(H₂O)₆]²⁺ + C₃H₆NO₂⁻ ⇌ [Cu(C₃H₆NO₂)(H₂O)₄]⁺ + 2 H₂O", "known_error": "Against 553 binding constants that were measured, or follow from measured constants, ωB97M-V's values with no outer waters were 9.3 powers of ten off on average (185% of their mean size), with a mean error of +9.3. The other methods' average misses were: PBE0-D3(BJ) 10.0, r²SCAN-D4 10.1, LC-ωPBE-D3(BJ) 10.4, CCSD(T) 9.1 (on 188). Between like-charged cases that differ only in the ion or the ligand, the 2741 changes were off by 121% of their measured mean size, and 93% of the 1754 of a power of ten or more had the right sign. Within one oxidation state, the 2708 changes were off by 120% of their measured mean size, and 93% of the 1736 of a power of ten or more had the right sign. The check of ωB97M-V, whose marks were 2 powers of ten, 50% and 85%, was missed. For the 172 with a ligand that we class, like this one, as binding by two donors, the mean error was +9.8, with a standard deviation of 4.6. For the 137 with this case's charges, the mean error was +7.7, with a standard deviation of 4.2. For the 59 with this ion, the mean error was +9.6, with a standard deviation of 5.4. Too few have this ligand to give an error for those.", "log₁₀ K of binding": {"ωB97M-V": 18.7, "PBE0-D3(BJ)": 20.0, "r²SCAN-D4": 20.7, "LC-ωPBE-D3(BJ)": 21.3}, "agreement": "The 4 methods agree in sign, and span 2.6, or 14% of ωB97M-V's value. They share the structures and the model of the water, whose errors aren't in that spread.", "in_another_continuum": {"ωB97M-V in C-PCM": 23.6}}], "free_energy's_parts_kJ_per_mol": {"ωB97M-V energy in a vacuum": -873.6, "ωB97M-V SMD solvation": 777.4, "B3LYP-D4 nuclear motion, with spin and symmetry": -10.4, "total with no outer waters": -106.6, "ωB97M-V change to the model with outer waters": 45.1, "total with 12 outer waters": -61.5}, "species": [{"species": "[Cu(H₂O)₆]²⁺", "spin": "doublet", "spins_tried": ["doublet"], "ωB97M-V_⟨S²⟩": 0.751, "coordination_number": 6, "shape": "octahedral", "bonds_to_the_centre": [{"donor": "H₂O", "B3LYP-D4_lengths_Å": [2.022, 2.025, 2.027, 2.028, 2.302, 2.309], "ωB97M-V_bond_orders": [0.18, 0.18, 0.18, 0.18, 0.07, 0.07]}], "ωB97M-V_charges_e": {"Cu": 1.49, "H₂O, on average": 0.09}, "ωB97M-V_spin_on_the_centre": 0.81, "most_positive_proton": {"on": "O", "ωB97M-V_charge_e": 0.442, "B3LYP-D4_bond_length_Å": 0.973}, "ωB97M-V_levels_eV": {"highest filled": -11.1, "lowest empty": -1.126}, "ωB97M-V_dipole_D": 3.8, "ωB97M-V_SMD_solvation_energy_kJ_per_mol": -919.8, "B3LYP-D4_zero_point_energy_kJ_per_mol": 385.2, "B3LYP-D4_symmetric_stretch_of_the_bonds_to_the_centre_cm⁻¹": 373, "symmetry_number": 24, "searched": {"relaxations by the learned potential": 264, "constitutions ranked by DFT": 8, "forms that DFT began to relax": 6}, "other_forms": [{"form": "[Cu(H₂O)₅]²⁺", "spin": "doublet", "shape": "square pyramidal", "donors": {"H₂O": 5}, "free_energy_above_it_with_no_outer_waters_kJ_per_mol": {"ωB97M-V": 5.5, "PBE0-D3(BJ)": 2.9, "r²SCAN-D4": 5.8, "LC-ωPBE-D3(BJ)": -0.2}}, {"form": "[Cu(H₂O)₄]²⁺", "spin": "doublet", "shape": "square planar", "donors": {"H₂O": 4}, "free_energy_above_it_with_no_outer_waters_kJ_per_mol": {"ωB97M-V": 33.1, "PBE0-D3(BJ)": 29.0, "r²SCAN-D4": 35.6, "LC-ωPBE-D3(BJ)": 23.6}}], "its_clusters_with_outer_waters": [{"hydrogen_bonds_given_to_the_outer_waters": 12, "hydrogen_bonds_taken_from_them": 5, "ωB97M-V_charge_on_them_e": 0.58, "B3LYP-D4_bonds_to_the_centre_Å": {"H₂O": [2.018, 2.023, 2.03, 2.035, 2.403, 2.435]}, "ωB97M-V_chemical_potential_less_that_with_no_outer_waters_kJ_per_mol": -25.5}, {"hydrogen_bonds_given_to_the_outer_waters": 12, "hydrogen_bonds_taken_from_them": 4, "ωB97M-V_charge_on_them_e": 0.6, "B3LYP-D4_bonds_to_the_centre_Å": {"H₂O": [1.963, 1.994, 2.066, 2.082, 2.33, 2.508]}, "ωB97M-V_chemical_potential_less_that_with_no_outer_waters_kJ_per_mol": -27.8}, {"hydrogen_bonds_given_to_the_outer_waters": 12, "hydrogen_bonds_taken_from_them": 4, "ωB97M-V_charge_on_them_e": 0.62, "B3LYP-D4_bonds_to_the_centre_Å": {"H₂O": [2.004, 2.019, 2.022, 2.033, 2.425, 2.428]}, "ωB97M-V_chemical_potential_less_that_with_no_outer_waters_kJ_per_mol": -25.9}]}, {"species": "C₃H₆NO₂⁻", "spin": "singlet", "most_positive_proton": {"on": "N", "ωB97M-V_charge_e": 0.297, "B3LYP-D4_bond_length_Å": 1.021}, "ωB97M-V_most_negative_donor's_charge_e": -0.79, "ωB97M-V_levels_eV": {"highest filled": -9.236, "lowest empty": 1.227}, "ωB97M-V_dipole_D": 9.16, "ωB97M-V_SMD_solvation_energy_kJ_per_mol": -305.6, "B3LYP-D4_zero_point_energy_kJ_per_mol": 248.9, "symmetry_number": 1, "searched": {"relaxations by the learned potential": 176, "constitutions ranked by DFT": 1, "forms that DFT began to relax": 5}, "its_clusters_with_outer_waters": [{"hydrogen_bonds_given_to_the_outer_waters": 0, "hydrogen_bonds_taken_from_them": 6, "ωB97M-V_charge_on_them_e": -0.46, "ωB97M-V_chemical_potential_less_that_with_no_outer_waters_kJ_per_mol": -20.6}, {"hydrogen_bonds_given_to_the_outer_waters": 0, "hydrogen_bonds_taken_from_them": 6, "ωB97M-V_charge_on_them_e": -0.46, "ωB97M-V_chemical_potential_less_that_with_no_outer_waters_kJ_per_mol": -15.7}, {"hydrogen_bonds_given_to_the_outer_waters": 0, "hydrogen_bonds_taken_from_them": 6, "ωB97M-V_charge_on_them_e": -0.47, "ωB97M-V_chemical_potential_less_that_with_no_outer_waters_kJ_per_mol": -18.3}]}, {"species": "[Cu(C₃H₆NO₂)(H₂O)₄]⁺", "spin": "doublet", "spins_tried": ["doublet"], "ωB97M-V_⟨S²⟩": 0.752, "coordination_number": 6, "shape": "octahedral", "opposite_each_other": ["H₂O and H₂O", "H₂O and amine N of C₃H₆NO₂", "H₂O and carboxyl O of C₃H₆NO₂"], "bonds_to_the_centre": [{"donor": "carboxyl O of C₃H₆NO₂", "B3LYP-D4_lengths_Å": [1.966], "ωB97M-V_bond_orders": [0.24]}, {"donor": "amine N of C₃H₆NO₂", "B3LYP-D4_lengths_Å": [1.995], "ωB97M-V_bond_orders": [0.28]}, {"donor": "H₂O", "B3LYP-D4_lengths_Å": [2.06, 2.079, 2.41, 2.413], "ωB97M-V_bond_orders": [0.15, 0.15, 0.06, 0.06]}], "ωB97M-V_charges_e": {"Cu": 1.39, "C₃H₆NO₂": -0.65, "H₂O, on average": 0.06}, "ωB97M-V_spin_on_the_centre": 0.74, "most_positive_proton": {"on": "O", "ωB97M-V_charge_e": 0.436, "B3LYP-D4_bond_length_Å": 0.972}, "ωB97M-V_levels_eV": {"highest filled": -9.976, "lowest empty": -0.423}, "ωB97M-V_dipole_D": 15.29, "ωB97M-V_SMD_solvation_energy_kJ_per_mol": -386.4, "B3LYP-D4_zero_point_energy_kJ_per_mol": 513.1, "symmetry_number": 1, "searched": {"relaxations by the learned potential": 220, "constitutions ranked by DFT": 32, "forms that DFT began to relax": 9}, "other_forms": [{"form": "[Cu(C₃H₆NO₂)(H₂O)₃]⁺", "spin": "doublet", "shape": "square pyramidal", "donors": {"amine N of C₃H₆NO₂": 1, "carboxyl O of C₃H₆NO₂": 1, "H₂O": 3}, "free_energy_above_it_with_no_outer_waters_kJ_per_mol": {"ωB97M-V": -0.3, "PBE0-D3(BJ)": -3.1, "r²SCAN-D4": -1.0, "LC-ωPBE-D3(BJ)": -5.3}}, {"form": "[Cu(C₃H₆NO₂)(H₂O)₂]⁺", "spin": "doublet", "shape": "square planar", "donors": {"amine N of C₃H₆NO₂": 1, "carboxyl O of C₃H₆NO₂": 1, "H₂O": 2}, "free_energy_above_it_with_no_outer_waters_kJ_per_mol": {"ωB97M-V": 12.7, "PBE0-D3(BJ)": 7.3, "r²SCAN-D4": 11.9, "LC-ωPBE-D3(BJ)": 3.8}}], "B3LYP-D4_harmonic_wavenumbers_cm⁻¹": "40i 38 50 63 81 89 99 104 109 116 131 136 140 155 168 178 218 230 269 273 278 337 342 346 353 375 446 477 491 502 612 618 624 648 735 879 901 982 1011 1086 1120 1152 1275 1305 1340 1400 1408 1425 1464 1571 1574 1575 1578 1582 1606 3038 3055 3113 3124 3464 3535 3743 3745 3765 3766 3816 3821 3842 3844", "B3LYP-D4_atoms_Å": "Cu 0.000 0.000 0.000; N -1.668 0.842 -0.700; C -1.488 2.192 -1.272; C -0.464 2.196 -2.400; C 0.982 1.967 -1.978; O 1.225 1.177 -0.989; O 1.898 2.529 -2.607; H -2.060 0.211 -1.406; H -2.346 0.872 0.066; H -1.177 2.865 -0.459; H -2.453 2.558 -1.658; H -0.718 1.409 -3.133; H -0.515 3.152 -2.938; O -1.057 -1.404 1.111; O -0.142 1.395 1.960; O 1.692 -0.841 0.821; O -0.072 -1.683 -1.728; H 0.395 -2.496 -1.481; H -1.714 -1.891 0.586; H -0.240 2.321 1.688; H 1.632 -1.803 0.946; H 0.405 -1.358 -2.507; H 0.695 1.375 2.451; H -1.557 -1.003 1.841; H 2.475 -0.697 0.262", "its_clusters_with_outer_waters": [{"hydrogen_bonds_given_to_the_outer_waters": 9, "hydrogen_bonds_taken_from_them": 6, "ωB97M-V_charge_on_them_e": 0.22, "B3LYP-D4_bonds_to_the_centre_Å": {"carboxyl O of C₃H₆NO₂": [1.991], "amine N of C₃H₆NO₂": [2.0], "H₂O": [2.054, 2.057, 2.489, 2.534]}, "ωB97M-V_chemical_potential_less_that_with_no_outer_waters_kJ_per_mol": -17.6}], "the_first_cluster's_B3LYP-D4_atoms_Å": "Cu 0.000 0.000 0.000; N -1.524 1.054 -0.750; C -1.213 2.430 -1.185; C -0.068 2.462 -2.190; C 1.294 2.111 -1.618; O 1.361 1.320 -0.608; O 2.320 2.599 -2.138; H -1.894 0.519 -1.545; H -2.260 1.069 -0.040; H -0.961 3.023 -0.295; H -2.107 2.881 -1.644; H -0.270 1.757 -3.015; H 0.002 3.460 -2.643; O -1.322 -1.418 0.686; O -0.229 1.184 2.177; O 1.568 -1.105 0.733; O 0.543 -1.244 -2.139; H 0.366 -2.199 -1.960; H -1.888 -1.775 -0.052; H 0.019 2.131 2.059; H 1.289 -2.044 0.900; H 1.515 -1.151 -2.086; H 0.510 0.807 2.698; H -1.934 -0.982 1.339; H 2.275 -1.141 0.033; O -2.321 -1.129 -5.968; H -3.263 -1.253 -6.164; H -1.902 -1.952 -6.267; O 3.275 -1.089 -1.349; H 3.909 -1.809 -1.482; H 3.809 -0.250 -1.328; O 3.099 2.170 1.350; H 2.558 1.800 0.614; H 2.977 1.517 2.070; O -2.682 0.102 2.429; H -1.835 0.609 2.505; H -2.861 -0.246 3.315; O -0.205 -3.855 -1.567; H -1.139 -3.556 -1.531; H 0.067 -3.897 -0.625; O 4.547 1.313 -1.239; H 3.771 1.831 -1.582; H 4.547 1.519 -0.288; O -2.630 -2.439 -1.421; H -2.490 -1.790 -2.163; H -3.574 -2.653 -1.411; O 0.830 3.718 1.821; H 1.723 3.310 1.714; H 0.895 4.262 2.620; O 0.426 -3.494 1.134; H -0.379 -2.947 1.246; H 0.521 -4.052 1.942; O -1.880 -0.633 -3.270; H -0.924 -0.775 -3.096; H -2.023 -0.825 -4.225; O 0.793 -5.102 3.334; H 0.957 -4.611 4.155; H 0.028 -5.664 3.537; O 2.203 0.126 3.078; H 2.094 -0.466 2.296; H 2.528 -0.430 3.801"}], "run_times": ["a search by a learned potential (OrbMol-v2, with a cheap continuum), with single points by B3LYP-D4 in C-PCM water in PySCF, 3 runs (3 to 19 atoms): 18 to 197 s each on 8 vCPUs (AMD EPYC).", "relaxation of the likeliest forms by B3LYP-D4 in C-PCM water, in PySCF (19 atoms): 597 s on 8 vCPUs (AMD EPYC).", "a search by a learned potential (OrbMol-v2, with a cheap continuum), with single points and forces by B3LYP-D4 in C-PCM water in PySCF (19 atoms): 230 s on 8 vCPUs (AMD EPYC).", "relaxation of the likeliest forms by B3LYP-D4 in C-PCM water, in PySCF, 2 runs (3 to 12 atoms): 17 to 199 s each on 4 vCPUs (AMD EPYC).", "vibrations by B3LYP-D4 in C-PCM water, in PySCF, 2 runs (3 to 12 atoms): 5 to 190 s each on 4 vCPUs (AMD EPYC).", "def2-TZVPD single points in PySCF, in four functionals in SMD water, and in ωB97M-V also in C-PCM and a vacuum, 13 runs (3 to 28 atoms): 11 to 2,112 s each on 4 vCPUs (AMD EPYC).", "vibrations by B3LYP-D4 in C-PCM water, in PySCF, 6 runs (13 to 25 atoms): 98 to 1,358 s each on 16 vCPUs (AMD EPYC, Intel Xeon).", "a search of outer waters by a learned potential (OrbMol-v2, with a cheap continuum), 7 runs (48 to 61 atoms): 503 to 1,164 s each on 32 vCPUs (AMD EPYC, Intel Xeon).", "relaxation with outer waters by B3LYP-D4 in C-PCM water, in PySCF, 6 runs (48 to 55 atoms): 413 to 1,263 s each on 16 vCPUs (AMD EPYC).", "vibrations with outer waters by B3LYP-D4 in C-PCM water, in PySCF, 17 runs (48 to 61 atoms): 1,725 to 2,571 s each on 32 vCPUs (AMD EPYC, Intel Xeon).", "def2-TZVPD single points in PySCF, in three functionals in SMD water, 6 runs (48 to 55 atoms): 660 to 1,498 s each on 16 vCPUs (AMD EPYC).", "a search by a learned potential (OrbMol-v2, with a cheap continuum), with single points and forces by B3LYP-D4 in C-PCM water in PySCF (28 atoms): 1,038 s on 16 vCPUs (AMD EPYC).", "relaxation of the likeliest forms by B3LYP-D4 in C-PCM water, in PySCF (28 atoms): 909 s on 16 vCPUs (AMD EPYC).", "relaxation with outer waters by B3LYP-D4 in C-PCM water, in PySCF (61 atoms): 1,213 s on 32 vCPUs (AMD EPYC).", "def2-TZVPD single points in PySCF, in three functionals in SMD water (61 atoms): 1,546 s on 32 vCPUs (AMD EPYC)."]}